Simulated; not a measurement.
{"formula": "CsBiCrCl6", "space_group": "C2", "property": "effective masses", "method": {"name": "r²SCAN+U+rVV10 without spin–orbit coupling or phonons, as the bare bands' conductivity masses, averaged over each edge's carriers at 300 K", "program": "The DFT code and BoltzTraP2 26.3.1"}, "notes": ["A carrier's mass is the harmonic mean over directions.", "The distance to the next band is the least at one k-point, among the states within 0.1 eV of the edge.", "A density-of-states mass is that of one band with both spins which would hold as many carriers.", "Spin–orbit coupling on its heavy atoms can change the masses markedly.", "The moments are held in their order, which a real crystal may have lost at 300 K. Another order, even of nearly the same energy, can halve or double a heavy mass.", "Values are capped at 50 mₑ. A heavier mass is only rough, and the interpolation's noise can make it far too light.", "These masses can depend strongly on the U, and with the same U two codes differed by a quarter in one of our tests. Real carriers in such a crystal may hop as small polarons, which are left out.", "Coordinates of k are in the reciprocal axes of the conventional cell.", "The remaining notes are on the crystal's structure and ground state.", "In our tests on five chlorides and bromides, the gap in r²SCAN with a U was up to 1.5 eV too narrow.", "With spin–orbit coupling a gap in r²SCAN+U+rVV10 is usually too narrow, so it needn't be nearer the real one than the gap without.", "r²SCAN+U+rVV10 can choose the wrong magnetic order, or give one to a crystal that really has none."], "caution": "Some of these results are doubtful; see the notes after them.", "structure": {"cell": {"a": 6.959, "b": 11.563, "c": 7.621, "beta": 92.85}, "sites": [["Cs", "2a", 0, 0, 0], ["Bi", "2b", 0, 0.3422, 0.5], ["Cr", "2b", 0, 0.6809, 0.5], ["Cl", "4c", 0.1291, 0.534, 0.6943], ["Cl", "4c", 0.1689, 0.8263, 0.6781], ["Cl", "4c", 0.1878, 0.2013, 0.7203]], "relaxed_in": "r²SCAN+U+rVV10 (U = 1 eV on Cr)", "starting_structure": "a calculated one from the Alexandria database"}, "values": {"electron_mass_mₑ": 6.4, "electron_masses_by_direction_mₑ": {"at 21° from [101]": 4.1, "along b": 6.9, "at 16° from [10−1]": 13}, "electron_density_of_states_mass_mₑ": 3.8, "effective_density_of_conduction_states_at_300_K_per_cm3": 1.9e+20, "conduction_bottom_at": "zone-boundary point k = (0, 1, 0.5)", "distance_to_the_next_conduction_band_of_its_spin_eV": 0.91, "distance_to_the_conduction_bottom_of_the_other_spin_eV": 0.94, "hole_mass_mₑ": 27, "hole_masses_by_direction_mₑ": {"at 10° from a": 11, "at 10° from the normal to the ab plane": "over 50", "along b": "over 50"}, "hole_density_of_states_mass_mₑ": 9.9, "effective_density_of_valence_states_at_300_K_per_cm3": 7.9e+20, "valence_top_at": "zone-boundary point k = (0, 0, 0.5)", "distance_to_the_next_valence_band_of_its_spin_eV": 0.83, "distance_to_the_valence_top_of_the_other_spin_eV": 1.88}, "ground_state": {"method": "r²SCAN+U+rVV10", "program": "dft", "energy_above_hull_meV_per_atom": 63, "magnetic_order": "ferromagnetic", "kind_of_order_is_decided_in_this_method": false}, "notes_on_the_results": {"notes": ["Holes, whose edge lies at the zone-boundary point k = (0, 0, 0.5): 11.3 mₑ at 10° from a, 85 at 10° from the normal to the ab plane and 99 along b, with a harmonic mean of 27.2. Their density-of-states mass, that of one band with both spins which would hold as many carriers as all their valleys do, is 9.95 mₑ. At the edge's own wavevector, the next band of its spin lies 0.86 eV lower. Among the states within 0.1 eV of the edge, that vertical distance falls to about 0.83 eV. The other spin's edge lies about 1.88 eV lower.", "The gap of these bands, 1.66 eV, is well under HSE06's, 3.26, but HSE06 can overstate the gaps of such compounds, so either may be the nearer.", "The remaining notes are on the crystal's structure and ground state.", "The magnetic order is undecided, since the lowest states are too close to rank with confidence.", "The gap depends on the order: in r²SCAN+U+rVV10 and on the same k-points, another state, with opposed spins and no net moment, has a gap that is 0.08 eV wider."], "on_the_method": {"known_error": "We have no test on magnets or on bands as narrow as its electrons' and holes', whose masses depend strongly on the functional and the U, and whose real carriers often hop as small polarons."}}, "run_times": {"this_property": ["r²SCAN+U+rVV10 single point with band energies, 4 runs (9 atoms, 128 k-points, spin-polarised): from 24 s (bands at 55 k-points) to 77 s (bands at 320 k-points) on 16 vCPUs (Intel Xeon), summing to 3.5 min.", "BoltzTraP2, band interpolation and Boltzmann transport (9 atoms, 2 bands, 200 irreducible k-points): 2 s on 4 vCPUs (Intel Xeon).", "Together these used 55 vCPU-minutes."]}}